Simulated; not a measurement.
{"formula": "FeTa3(PO4)6", "space_group": "R3", "property": "Bader charges", "method": {"name": "r²SCAN+U (U = 2.5 eV on Fe), with Bader's analysis of the density", "program": "our DFT code", "known_error": "In our tests on over 100 crystals, our DFT code's and VASP's mean charges of an element differed by 0.01 e in the median, and by about 0.3 e at most, in perchlorates, where our DFT code's match a calculation with all the electrons."}, "notes": ["Sites are numbered by element in the order of the structure's list, and are given only where an element's atoms differ by 0.05 e or more.", "A Bader charge is not an oxidation state: in a salt it's usually smaller, and in an alloy it also counts how the atoms share the space.", "Our own script averages the atoms' charges, and gives any maximum of the density on a bond between two like atoms of a non-metal or metalloid to those atoms.", "The values leave out spin–orbit coupling.", "The remaining notes are on the crystal's structure and ground state.", "In our tests on oxides, the gap in r²SCAN with a U missed measured ones by 0.5 eV on average, and was about as often too wide as too narrow.", "r²SCAN+U can choose the wrong magnetic order, or give one to a crystal that really has none."], "caution": "The crystal's structure or ground state is in some doubt; see the notes after the results.", "values": {"mean_charges_e": {"Fe": 2.14, "Ta": 3.18, "P": 3.92, "O": -1.47}, "charges_of_unlike_sites_e": {"O1": -1.47, "O2": -1.44, "O3": -1.44, "O4": -1.51, "O5": -1.45, "O6": -1.5, "O7": -1.47, "O8": -1.46}, "mean_basin_volumes_Å3": {"Fe": 7.3, "Ta": 8.9, "P": 2.8, "O": 16.3}}, "structure": {"cell": {"a": 8.631, "c": 22.273}, "sites": [["Fe", "3a", 0, 0, 0.001], ["Ta", "3a", 0, 0, 0.2174], ["Ta", "3a", 0, 0, 0.5004], ["Ta", "3a", 0, 0, 0.7157], ["P", "9b", 0.0029, 0.2803, 0.1065], ["P", "9b", 0.0039, 0.717, 0.6092], ["O", "9b", 0.0119, 0.8229, 0.5525], ["O", "9b", 0.0169, 0.824, 0.2669], ["O", "9b", 0.0473, 0.2086, 0.7636], ["O", "9b", 0.0537, 0.21, 0.0534], ["O", "9b", 0.1512, 0.4749, 0.1185], ["O", "9b", 0.1756, 0.7179, 0.6171], ["O", "9b", 0.1614, 0.4717, 0.8309], ["O", "9b", 0.1753, 0.711, 0.3296]], "relaxed_in": "r²SCAN+U (U = 2.5 eV on Fe)", "starting_structure": "a guess, made by putting other elements into another crystal's structure, and relaxing or resizing it with learned potentials"}, "ground_state": {"method": "r²SCAN+U", "program": "our DFT code", "energy_above_hull_meV_per_atom": 0, "magnetic_order": "ferromagnetic", "kind_of_order_is_decided_in_this_method": false}, "notes_on_the_results": {"notes": ["The basins leave out 8% of the cell, where the density is under 0.001 electrons per bohr³.", "The remaining notes are on the crystal's structure and ground state.", "The magnetic order is undecided, since the lowest states are too close to rank with confidence. The spins lie 8.6 Å or more apart and hardly couple, so they would be paramagnetic at all but the lowest temperatures."]}, "run_times": {"this_property": ["Our DFT code, r²SCAN+U single point with Bader charges (34 atoms, 98 k-points, spin-polarised): 70 s on 16 vCPUs (AMD EPYC)."]}}